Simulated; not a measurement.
{"formula": "TaNb2VTe8", "space_group": "R3m", "property": "relaxed structure and formation energy", "method": {"name": "r²SCAN+rVV10", "program": "dft", "known_error": "On layered crystals in our tests, it missed measured formation enthalpies by 0.08 eV per atom and volumes by 1.9% on average. Its competing phases and elements may have used any of our builds. Put on one zero, their energies agreed within 0.13 meV per atom in nine of ten, but about one magnetic run in fifty ended in another state."}, "notes": ["A learned potential took the relaxation's first steps, and DFT finished it. No distortion of lower symmetry was looked for, except any that an order of spins or orbitals brings, so the crystal may be unstable against one.", "The values with spin–orbit coupling rest on a further run, with no atom moved and the spins started along c. All the others leave it out.", "The hull is built from a list of measured and predicted phases of these elements, in the same method. Most of those were relaxed by a learned potential and then loosely by DFT, which in a few left the potential's cell as it was.", "In our tests the cohesive energies of 22 transition metals missed by 0.4 eV per atom on average, and a compound carries its elements' errors in proportion.", "The states at the Fermi level are averaged over about 0.1 eV.", "A label such as Nb1 counts that element's sites, in the structure's order.", "The formation energy is relative to bcc Ta, bcc Nb, bcc V and trigonal Te.", "Our list of phases has no other structure of this formula, so none was compared.", "r²SCAN+rVV10 can give a metal moments that are too large, or that the real one lacks, and can choose the wrong order."], "caution": "Some of these results are doubtful; see the notes after them.", "structure": {"cell": {"a": 3.686, "c": 83.108}, "sites": [["Ta", "3a", 0, 0, 0], ["Nb", "3a", 0, 0, 0.249], ["Nb", "3a", 0, 0, 0.7511], ["V", "3a", 0, 0, 0.5002], ["Te", "3a", 0, 0, 0.0624], ["Te", "3a", 0, 0, 0.1064], ["Te", "3a", 0, 0, 0.3115], ["Te", "3a", 0, 0, 0.3552], ["Te", "3a", 0, 0, 0.5605], ["Te", "3a", 0, 0, 0.6045], ["Te", "3a", 0, 0, 0.8131], ["Te", "3a", 0, 0, 0.8541]], "relaxed_in": "r²SCAN+rVV10", "before_relaxation": {"source": "a calculated one, made by putting other elements into a structure from the Materials Project or the Crystallography Open Database and relaxing it with the learned potential PET-OMat", "space_group": "R3m", "cell": {"a": 3.664, "c": 86.086}, "sites": [["Ta", "3a", 0, 0, 0], ["Nb", "3a", 0, 0, 0.25], ["Nb", "3a", 0, 0, 0.7501], ["V", "3a", 0, 0, 0.5002], ["Te", "3a", 0, 0, 0.0618], ["Te", "3a", 0, 0, 0.1051], ["Te", "3a", 0, 0, 0.3119], ["Te", "3a", 0, 0, 0.3548], ["Te", "3a", 0, 0, 0.5617], ["Te", "3a", 0, 0, 0.605], ["Te", "3a", 0, 0, 0.8134], ["Te", "3a", 0, 0, 0.8537]]}}, "values": {"formation_energy_eV_per_atom": -0.474, "energy_above_hull_meV_per_atom": 45, "cohesive_energy_eV_per_atom": 4.38, "band_gap_eV": 0.0, "states_at_fermi_level_per_eV_per_atom": 0.39, "unenhanced_sommerfeld_coefficient_mJ_per_K2_per_mol_of_atoms": 0.91, "density_g_per_cm3": 7.33, "volume_Å3_per_atom": 27.17, "magnetic_order": "ferromagnetic", "kind_of_order_is_decided_in_this_method": false, "net_moment_μB_per_formula_unit": 3.54, "formation_energy_with_spin_orbit_eV_per_atom": -0.47, "band_gap_with_spin_orbit_eV": 0.0, "states_at_fermi_level_with_spin_orbit_per_eV_per_atom": 0.45, "dimensions_of_bonding": 2, "is_polar": true, "nearest_neighbours_Å": {"V–Te": 2.72, "Nb–Te": 2.8, "Ta–Te": 2.8}, "neighbours": {"Ta": "6 Te at 2.80 Å and 6 Ta at 3.69 Å [TaTe₆ trigonal prism]", "Nb1 and Nb2": "6 Te at 2.80 to 2.81 Å [NbTe₆ trigonal prism]", "V": "6 Te (3 at 2.72 and 3 at 2.73 Å) [VTe₆ trigonal prism]", "Te1, Te2, Te5 and Te6": "3 Nb at 2.80 to 2.81 Å", "Te3 and Te4": "3 Ta at 2.80 Å", "Te7 and Te8": "3 V at 2.72 to 2.73 Å"}, "shortest_distances_of_other_pairs_Å": {"Nb–Nb": 3.69, "V–V": 3.69}, "lowest_mixture_of_other_formulas": [{"formula": "TaNb2Te6", "space_group": "Cm", "share_of_atoms": 0.75, "formation_energy_eV_per_atom": -0.511, "structure_is_by_analogy": true}, {"formula": "VTe2", "space_group": "Pa-3", "share_of_atoms": 0.25, "formation_energy_eV_per_atom": -0.547, "structure_is_by_analogy": true}], "energy_above_that_mixture_meV_per_atom": 45}, "notes_on_the_results": {"notes": ["Through its 6 Te, Ta shares edges with 6 Ta. Through its 6 Te, each Nb shares edges with 6 Nb. Through its 6 Te, V shares edges with 6 V.", "The strongest bonds, judged by their lengths, form layers, and the shortest contact between those is Te–Te at 3.93 Å.", "The magnetic order is undecided, since the lowest states are too close to rank with confidence."]}, "run_times": {"relaxation_and_ground_state": ["r²SCAN+rVV10 single point, 2 runs (12 atoms): 20 s (169 k-points, light settings) and 27 s (49 k-points, spin-polarised) on 4 vCPUs (AMD EPYC).", "r²SCAN+rVV10 single point, 38 runs (spin-polarised, light settings): from 11 s (12 atoms, 169 k-points) to 2.2 min (48 atoms, 64 k-points) on 16 vCPUs (AMD EPYC), summing to 32 min.", "r²SCAN+rVV10 relaxation, 5 runs (spin-polarised): from 34 s (12 atoms, 121 k-points, 6 steps) to 82 s (24 atoms, 196 k-points, 4 steps) on 16 vCPUs (AMD EPYC), summing to 4.5 min.", "r²SCAN+rVV10 single point with band energies (12 atoms, 392 k-points, bands at 91 k-points, spin-polarised): 71 s on 16 vCPUs (AMD EPYC).", "r²SCAN+rVV10 single point with density of states (12 atoms, 64 k-points, 512-point k-mesh for the density of states, spin-polarised): 31 s on 16 vCPUs (AMD EPYC).", "r²SCAN+rVV10+SOC single point with density of states (12 atoms, 64 k-points, 512-point k-mesh for the density of states): 82 s on 16 vCPUs (AMD EPYC).", "Together these used 11 vCPU-hours."]}}